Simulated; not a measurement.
{"formula": "Ba3Bi2", "space_group": "I-42d", "property": "Bader charges", "method": {"name": "r²SCAN+rVV10, with Bader's analysis of the density", "program": "our DFT code", "known_error": "In our tests on over 100 crystals, our DFT code's and VASP's mean charges of an element differed by 0.01 e in the median, and by about 0.3 e at most, in perchlorates, where our DFT code's match a calculation with all the electrons."}, "notes": ["Sites are numbered by element in the order of the structure's list, and are given only where an element's atoms differ by 0.05 e or more.", "A Bader charge is not an oxidation state: in a salt it's usually smaller, and in an alloy it also counts how the atoms share the space.", "Our own script averages the atoms' charges, and gives any maximum of the density on a bond between two like atoms of a non-metal or metalloid to those atoms.", "The values leave out spin–orbit coupling.", "The remaining notes are on the crystal's structure and ground state.", "The ground state's band edges weren't searched for again with spin–orbit coupling, so its gap with that may be too wide. The ground state's two gaps alone don't show whether spin–orbit coupling has inverted the bands.", "Without spin–orbit coupling, the gap in r²SCAN+rVV10 of a compound of Pb, Bi or Po can be far wider than the real one, as it is in PbTe and Bi₂Te₃."], "structure": {"cell": {"a": 10.65, "c": 31.948}, "sites": [["Ba", "16e", 0.0685, 0.1814, 0.0663], ["Ba", "16e", 0.0727, 0.1868, 0.3921], ["Ba", "16e", 0.0833, 0.1592, 0.7326], ["Bi", "8c", 0, 0, 0.1654], ["Bi", "8d", 0.3795, 0.25, 0.125], ["Bi", "16e", 0.1405, 0.243, 0.2885]], "relaxed_in": "r²SCAN+rVV10", "starting_structure": "a guess, made by putting other elements into another crystal's structure, and relaxing or resizing it with learned potentials"}, "values": {"mean_charges_e": {"Ba": 1.22, "Bi": -1.84}, "charges_of_unlike_sites_e": {"Bi1": -1.82, "Bi2": -1.87, "Bi3": -1.83}, "mean_basin_volumes_Å3": {"Ba": 33.7, "Bi": 61.6}}, "ground_state": {"method": "r²SCAN+rVV10", "program": "our DFT code", "energy_above_hull_meV_per_atom": 0, "magnetic_order": "none"}, "run_times": {"this_property": ["Our DFT code, r²SCAN+rVV10 single point with Bader charges (40 atoms, 32 k-points): 63 s on 16 vCPUs (AMD EPYC)."]}}